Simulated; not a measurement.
{"formula": "CaTiN2", "space_group": "P4/nmm", "property": "lattice thermal conductivity", "of": {"temperature_K": 300}, "method": {"name": "harmonic phonons by finite displacements in r²SCAN", "program": "Our DFT code for the forces and phonopy 4.13 for the interpolation, with our own scripts for the force constants and sums", "known_error": "In our tests of r²SCAN, 11 of 136 crystals with a measured structure had an imaginary mode, and in 7 crystals whose lowest mode was at 20i to 73i cm⁻¹, VASP's lay within 9 cm⁻¹ of it."}, "notes": ["Wavevectors q are in the reciprocal axes of the conventional cell.", "The remaining notes are on the crystal's structure and ground state.", "A measured crystal that otherwise matches it is reported with a distortion to a lower symmetry, which the calculated one lacks.", "The gap in r²SCAN is typically 20 to 30% too narrow, by our tests."], "structure": {"origin_choice": 2, "cell": {"a": 3.779, "c": 7.528}, "sites": [["Ca", "2c", 0.25, 0.25, 0.3501], ["Ti", "2c", 0.25, 0.25, 0.9076], ["N", "2a", 0.75, 0.25, 0], ["N", "2c", 0.25, 0.25, 0.6638]], "relaxed_in": "r²SCAN", "starting_structure": "a calculated one from the Alexandria database"}, "values": {"conductivity_W_per_m_K": null}, "ground_state": {"method": "r²SCAN", "program": "our DFT code", "energy_above_hull_meV_per_atom": 0, "magnetic_order": "none"}, "notes_on_the_results": {"notes": ["No conductivity was calculated, since the Boltzmann equation needs every phonon to be real.", "There are imaginary modes at 1 of the 11 wavevectors that were calculated. The lowest calculated mode is 22i cm⁻¹ at q = (1/8, 1/8, 0). It has 37% of its kinetic energy on Ti, 33% on N and 30% on Ca, and moves the atoms mostly perpendicular to c. N moves furthest. So the crystal would probably distort at 0 K, unless zero-point motion prevents it. Heat can make such a structure stable, which harmonic phonons can't show."]}, "run_times": {"this_property": ["Our DFT code, r²SCAN single point, 10 runs (8 atoms): from 8 s (192 k-points) to 24 s (256 k-points) on 4 vCPUs (AMD EPYC), summing to 3.3 min.", "Our DFT code, r²SCAN single point, 42 runs: from 11 s (16 atoms, 128 k-points) to 40 s (64 atoms, 24 k-points) on 16 vCPUs (AMD EPYC), summing to 16 min.", "Our DFT code, r²SCAN DFPT permittivity and Born charges with their ground state (8 atoms, 192 k-points, further k-points of its own for the field's response): 16 s on 16 vCPUs (AMD EPYC).", "phonopy, phonon spectrum and thermal properties from given force constants (8 atoms): 2 s on 4 vCPUs (AMD EPYC).", "phonopy, phonon density of states from given force constants (8 atoms): 2 s on 4 vCPUs (AMD EPYC).", "Together these used 4.6 vCPU-hours."]}}